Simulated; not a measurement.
{"formula": "Mn2CoAl", "space_group": "F-43m", "property": "pair of antisites", "of": {"defect": "Co and Mn on each other's sites", "charge": 0}, "method": {"name": "r²SCAN supercell, relaxed in a fixed cell", "program": "dft", "known_error": "It wasn't checked against measurement; in seven tests a larger cell changed it by up to 0.34 eV, and may change it by more where the two atoms aren't neighbours or leave their sites."}, "notes": ["Two nearby atoms of unlike elements, from among Al, Co and Mn, were exchanged in a ferrimagnetic supercell of 64 atoms that repeats every 10.1 Å, and all atoms were relaxed in the fixed cell.", "An element's sites are numbered in the order in which the structure lists them.", "The remaining notes are on the crystal's structure and ground state.", "A real form can lie above another if it is made at high pressure or temperature. DFT can also misrank two forms, as r²SCAN puts rutile above anatase, and hcp Co above bcc.", "r²SCAN puts the magnetic metals Cr, Fe and Co too low in energy beside many of their compounds, so one that has been made can seem unstable, most of all where that element is among its competing phases.", "r²SCAN can give a metal moments that are too large, or that the real one lacks, and can choose the wrong order.", "r²SCAN's large moments on Mn made several metals' volumes over 5% too large in our tests."], "caution": "The crystal's structure or ground state is in some doubt; see the notes after the results.", "structure": {"cell": {"a": 5.837}, "sites": [["Mn", "4a", 0, 0, 0], ["Mn", "4c", 0.25, 0.25, 0.25], ["Co", "4b", 0.5, 0.5, 0.5], ["Al", "4d", 0.75, 0.75, 0.75]], "relaxed_in": "r²SCAN", "starting_structure": "a calculated one from the Materials Project"}, "values": {"energy_to_exchange_two_nearby_atoms_eV": 0.22}, "ground_state": {"method": "r²SCAN", "program": "dft", "energy_above_hull_meV_per_atom": 29, "magnetic_order": "ferrimagnetic"}, "notes_on_the_results": {"notes": ["The cheapest pair is Co–Mn1 (2.92 Å), whose exchange takes 0.22 eV.", "The mean distance to the atoms that were nearest to each site goes from 2.53 to 2.56 Å with Mn on Co's site (4 Mn and 4 Al) and from 2.53 to 2.46 Å with Co on Mn1's site (4 Mn and 4 Al).", "The exchanged atoms' moments: Mn −1.0 μB, against −2.8 on its own site; Co +1.4 μB, against +1.5 on its own site. Each is counted in a sphere whose size follows the atom's shortest bond, so part of a change can come from that. It changes the crystal's net moment by +0.31 μB.", "A learned potential (PET-OMat) gave DFT its first guesses, and found no other low minimum by pushing the atoms around this pair, leaving aside any in which it goes back. Also relaxed: Al–Mn1 (2.53 Å), 0.69 eV higher; Al–Mn2 (2.92 Å), 0.70 eV higher; Co–Mn2 (2.53 Å), 1.00 eV higher. A further pair was relaxed only with that potential, which puts Al–Co (2.53 Å) higher, though it can misrank them.", "The remaining notes are on the crystal's structure and ground state.", "The crystal lies 29 meV per atom above another structure of this formula, one from our own calculations in space group Fm-3m."]}, "run_times": {"this_property": ["The learned potential PET-OMat, relaxations of a supercell with an antisite pair (64 atoms, 5 defect positions): 31 s on 16 vCPUs (Intel Xeon).", "r²SCAN relaxation in a fixed cell, 6 runs (64 atoms, 3×3×3 k-mesh, spin-polarised): from 6.9 min (4 steps) to 25 min (5 steps) on 16 vCPUs, summing to 95 min.", "r²SCAN relaxation in a fixed cell (64 atoms, 3×3×3 k-mesh, spin-polarised, 7 steps): 47 min on 32 vCPUs (AMD EPYC).", "r²SCAN single point, 6 runs (64 atoms, spin-polarised): from 2.9 min (3×3×3 k-mesh) to 1.7 h (6×6×6 k-mesh) on 16 vCPUs, summing to 2.1 h.", "r²SCAN single point, 2 runs (4 atoms, spin-polarised): 4 s (432 k-points) and 16 s (3,456 k-points) on 4 vCPUs (AMD EPYC).", "r²SCAN single point (64 atoms, 3×3×3 k-mesh, spin-polarised): 14 min on 32 vCPUs (AMD EPYC).", "r²SCAN relaxation in a fixed cell, with its SCF unconverged (64 atoms, 3×3×3 k-mesh, spin-polarised, 1 step): 22 min on 16 vCPUs (Intel Xeon).", "r²SCAN single point, with its SCF unconverged (64 atoms, 3×3×3 k-mesh, spin-polarised): 10 min on 16 vCPUs (AMD EPYC).", "Together these used 101 vCPU-hours.", "Its runs, timed or not, include those on the perfect crystal."]}}